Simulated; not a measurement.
{"formula": "Ba4IrPt", "space_group": "C2/c", "property": "Mössbauer parameters", "of": {"nucleus": "193Ir"}, "method": {"name": "r²SCAN+rVV10", "program": "our DFT code", "known_error": "In our tests its isomer shifts missed 7 measured ones by 0.12 mm/s on average, of a range of 2.5, but none was in an alloy."}, "notes": ["The parameters are for atoms at rest. They are calculated with harder PAW data than usual. Velocities are for the γ ray of 73 keV. The splitting has the sign of eQVzz, for the ground level's tabulated quadrupole moment Q of +751 mb (Stone, IAEA, INDC(NDS)-0833, 2021).", "The isomer shift is against Ir metal, from the density at the nucleus by a straight line that is fitted to the measured shifts of 7 sites. So few sites make the known error itself unsure, and five of them are complex ions, which we calculated in salts of our own choice. We have compared this nucleus's splitting with measurement in only one oxide, where they agreed.", "Spin–orbit coupling is left out, which can move the gradients at and beside Ir and Pt. In our tests it moved some heavy elements' by next to nothing, and Bi's in Bi₂Se₃ by over half.", "In our repeats, our DFT code's and VASP's largest splittings of this nucleus differed by over a quarter in 8 of 34 crystals."], "structure": {"cell": {"a": 9.113, "b": 17.813, "c": 7.703, "beta": 126.19}, "sites": [["Ba", "8f", 0.2411, 0.182, 0.249], ["Ba", "8f", 0.2438, 0.0489, 0.7423], ["Ir", "4e", 0, 0.0806, 0.25], ["Pt", "4e", 0, 0.574, 0.25]], "relaxed_in": "r²SCAN+rVV10", "starting_structure": "a calculated one from the Alexandria database"}, "values": {"sites": {"Ir": {"isomer_shift_mm_per_s": 2.97}}}, "ground_state": {"method": "r²SCAN+rVV10", "program": "our DFT code", "energy_above_hull_meV_per_atom": 84, "magnetic_order": "none"}, "notes_on_the_results": {"notes": ["By Löwdin's projections, Ir's d orbitals hold 8.35 electrons, and dxy + dx²−y² − (dxz + dyz)/2 − dz² is +0.03, with z along the axis of Vzz. These counts move charge from anions to cations, so they compare only between sites with like neighbours, and to about 0.03 electron. A positive imbalance makes Vzz more positive, but uneven p orbitals, which aren't counted, often outweigh it."]}, "run_times": {"this_property": ["Our DFT code, r²SCAN+rVV10 single point with electric field gradients, 2 runs (12 atoms, 800 eV cutoff): 90 s (189 k-points) and 2.1 min (384 k-points) on 16 vCPUs.", "Our DFT code, r²SCAN+rVV10 single point (12 atoms, 189 k-points): 42 s on 16 vCPUs (AMD EPYC).", "Together these used 69 vCPU-minutes."]}}